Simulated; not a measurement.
{"formula": "CuHg2GaS4", "space_group": "I-4", "property": "electronic permittivity and Born charges", "method": {"name": "HSE06 perturbation theory, with the ions held, on the structure from r²SCAN", "program": "dft", "known_error": "In our tests of HSE06 on 19 crystals without moments, the electronic permittivity was typically 2% from the measured one, and at worst 35% too low."}, "notes": ["The structure's stability wasn't tested in HSE06.", "The remaining notes are on the crystal's structure and ground state.", "The ground state's two gaps alone don't show whether spin–orbit coupling has inverted the bands.", "r²SCAN puts Cu's and Ag's filled d levels too high, so such a compound's gap is typically 0.6 to 1.1 eV too narrow, and can close."], "caution": "Some of these results are doubtful; see the notes after them.", "values": {"electronic_permittivity": null, "refractive_index": null, "principal_refractive_indices": null, "birefringence": null, "reflectance_below_the_gap": null, "electronic_polarisability_Å3_per_formula_unit": null, "electronic_permittivity_tensor": null, "born_charges_e": null}, "structure": {"cell": {"a": 5.661, "c": 10.972}, "sites": [["Cu", "2a", 0, 0, 0], ["Hg", "2b", 0, 0, 0.5], ["Hg", "2c", 0, 0.5, 0.25], ["Ga", "2d", 0, 0.5, 0.75], ["S", "8g", 0.2075, 0.2506, 0.8758]], "relaxed_in": "r²SCAN", "starting_structure": "a calculated one from the Alexandria database"}, "ground_state": {"method": "r²SCAN", "program": "dft", "energy_above_hull_meV_per_atom": 17, "magnetic_order": "none"}, "notes_on_the_results": {"notes": ["The numbers that follow are only as calculated, and are too unsure to count as results. The response to a field didn't converge with the k-points of our usual mesh, and no finer one was run.", "Electronic permittivity ε∞, with the ions held: 7.31 in the plane of a and b and 6.96 along c, with a mean of 7.19. Well below the gap and above the vibrations, the mean gives a refractive index of 2.681, and the birefringence is 0.065, with the lower index for a field along c.", "Born charges in e, as means over directions: Cu +0.92, Hg1 +2.68, Hg2 +2.70 (principal values +2.40, +2.85 and +2.85), Ga +2.74, S −2.26 (principal values −2.86, −2.37 and −1.54).", "Where the gap without exact exchange is narrow or closed, as it is here, HSE06's electronic permittivity can be far off.", "Spin–orbit coupling may invert the bands, and these values, which leave it out, could then be far off."]}, "run_times": {"this_property": ["HSE06 single point (8 atoms, 4×4×4 k-mesh): 41 s on 16 vCPUs (AMD EPYC).", "HSE06 DFPT permittivity and Born charges with their ground state (8 atoms, 4×4×4 k-mesh): 8.5 min on 16 vCPUs (AMD EPYC).", "Together these used 2.5 vCPU-hours."]}}